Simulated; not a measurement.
{"formula": "CsIn2AcBr6", "space_group": "R3", "property": "orbital make-up of the electronic states", "method": {"name": "r²SCAN+rVV10, with Löwdin's projections of the states", "program": "our DFT code", "known_error": "In our tests on 61 crystals, our DFT code and VASP agreed within 0.05 eV on a centre and 1 point on a share nine times in ten, but another choice of orbitals often changes a share by 10 to 60% of itself, and typically moves a centre by 0.1 eV, or by 0.3 for an early metal's d and 0.7 for a metal's p."}, "notes": ["Our DFT code projects the states on free atoms' orbitals, made orthogonal by Löwdin's method, and our own script averages over energy, so counts and shares are approximate.", "A shell's centre is the mean energy of the middle 80% of its filled states, over all its element's atoms, and its marks are the means around their 10% and 90% points. Its count includes its share of the bonds, so a formally empty shell has one too.", "Energies are from the valence-band top, and states are counted down to −12 eV, or −17 for Cs 5p, In 5s, In 5p, Ac 6d and Br 4p. A shell may have gaps between its marks, so its centre is a mean and needn't be a level. Weight in a distant band can pull a mark far out, and the centre too.", "The shares of the highest filled and the lowest empty state are means over any states that are degenerate with them. Those within 0.3 eV can differ, since a flatter band nearby can outweigh that state.", "The rest of the states lies in shells that aren't named, such as most elements' outer s, or in no orbital, as between the atoms. Most metals' empty p shells aren't projected on, so their neighbours' counts and shares take in part of that weight.", "The empty d shell of Cs isn't projected on, so the other atoms' shares take in part of that weight.", "The d shell of Ac is wide enough to take in part of the neighbours' states, so its weight in the filled states can be too high.", "The f shell of Ac is empty in the free atom, so its count is mixed in from other states, and its weight in the filled states depends much on the projection.", "These states are calculated without spin–orbit coupling, which would split Br 4p, Cs 5p and In 5p.", "The remaining notes are on the crystal's structure and ground state.", "The gap of a halide in r²SCAN+rVV10 is typically 25 to 35% too narrow, by our tests."], "caution": "The crystal's structure or ground state is in some doubt; see the notes after the results.", "structure": {"cell": {"a": 8.581, "c": 18.669}, "sites": [["Cs", "3a", 0, 0, 0], ["In", "3a", 0, 0, 0.2487], ["In", "3a", 0, 0, 0.7704], ["Ac", "3a", 0, 0, 0.5428], ["Br", "9b", 0.049, 0.319, 0.1415], ["Br", "9b", 0.0962, 0.706, 0.3222]], "relaxed_in": "r²SCAN+rVV10", "starting_structure": "a calculated one from the Alexandria database"}, "values": {"filled_shells": {"Cs 5p": {"electrons_per_atom": 6.0, "centre_eV": -7.61, "lower_mark_eV": -7.7, "upper_mark_eV": -7.5}, "In 5s": {"electrons_per_atom": 1.9, "centre_eV": -2.22, "lower_mark_eV": -4.5, "upper_mark_eV": -0.1}, "In 5p": {"electrons_per_atom": 0.9, "centre_eV": null, "lower_mark_eV": null, "upper_mark_eV": -1.1}, "Ac 6d": {"electrons_per_atom": 1.6, "centre_eV": null, "lower_mark_eV": null, "upper_mark_eV": -1.7}, "Ac 5f": {"electrons_per_atom": 0.4, "centre_eV": -2.14, "lower_mark_eV": -3.7, "upper_mark_eV": -0.9}, "Br 4p": {"electrons_per_atom": 5.4, "centre_eV": -2.19, "lower_mark_eV": -3.4, "upper_mark_eV": -1.3}}, "shares_within_0.3_eV_of_the_valence_band_top_percent": {"In 5s": 47, "Br 4p": 44, "In 5p": 4, "Ac 6d": 2, "Ac 5f": 1, "the rest": 2}, "shares_within_0.3_eV_of_the_conduction_band_bottom_percent": {"In 5p": 63, "Ac 6d": 13, "Br 4p": 6, "Ac 5f": 2, "In 5s": 1, "the rest": 16}, "shares_of_the_highest_filled_state_percent": {"In 5s": 47, "Br 4p": 40, "In 5p": 7, "Ac 6d": 3, "Ac 5f": 1, "the rest": 1}, "shares_of_the_lowest_empty_state_percent": {"In 5p": 65, "Ac 6d": 8, "Br 4p": 5, "Ac 5f": 2, "the rest": 19}}, "ground_state": {"method": "r²SCAN+rVV10", "program": "our DFT code", "energy_above_hull_meV_per_atom": 102, "magnetic_order": "none"}, "notes_on_the_results": {"notes": ["Part of In 5p lies far down, among the s bands, which pull its lower mark down to −14.6 eV, and can pull its centre too, which comes out at −4.11 eV, so neither is given as a value.", "Part of Ac 6d lies far down, among the s bands, which pull its lower mark down to −14.4 eV, and can pull its centre too, which comes out at −4.33 eV, so neither is given as a value.", "The highest energy at which Cs 5p holds most of the states is −7.57 eV, and the next band begins 2.90 eV above that.", "The remaining notes are on the crystal's structure and ground state.", "The crystal's relaxation moved far from the starting structure."]}, "run_times": {"this_property": ["Our DFT code, r²SCAN+rVV10 single point with density of states (10 atoms, 4×4×4 k-mesh, 8×8×8 k-mesh for the density of states): 35 s on 16 vCPUs (AMD EPYC)."]}}